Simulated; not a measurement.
{"formula": "YMn2AlO2(BO3)2", "space_group": "Pc", "property": "band gap and magnetic moments under pressure", "method": {"name": "r²SCAN+U (U = 1.7 eV on Mn), from cells of slightly less and more volume with the shape and atoms relaxed, at 0 K", "program": "dft", "known_error": "In our tests of r²SCAN on nine mostly stiff crystals without moments, the gap's dE/d ln V was on average 1.0 eV from the measured one and its dE/dP 7 meV per GPa, though a soft crystal's error per GPa can be many times that, and those tests say nothing of a magnet's slopes."}, "notes": ["The remaining notes are on the crystal's structure and ground state.", "In our tests on oxides of divalent Mn or Ni, the gap in r²SCAN with a U was mostly too narrow, by up to 1.8 eV.", "r²SCAN+U can choose the wrong magnetic order, or give one to a crystal that really has none."], "caution": "Some of these results are doubtful; see the notes after them.", "structure": {"cell": {"a": 3.327, "b": 9.801, "c": 9.854, "beta": 109.53}, "sites": [["Y", "2a", 0, 0.1423, 0], ["Mn", "2a", 0.2496, 0.351, 0.7603], ["Mn", "2a", 0.4121, 0.1703, 0.4029], ["Al", "2a", 0.696, 0.3692, 0.1635], ["B", "2a", 0.7157, 0.0631, 0.715], ["B", "2a", 0.8731, 0.4184, 0.4607], ["O", "2a", 0.2206, 0.2799, 0.2042], ["O", "2a", 0.4816, 0.2845, 0.9839], ["O", "2a", 0.5765, 0.0143, 0.5765], ["O", "2a", 0.7416, 0.1998, 0.7512], ["O", "2a", 0.7665, 0.4829, 0.3273], ["O", "2a", 0.84, 0.0278, 0.3278], ["O", "2a", 0.8663, 0.4806, 0.5855], ["O", "2a", 0.9913, 0.2844, 0.4755]], "relaxed_in": "r²SCAN+U (U = 1.7 eV on Mn)", "starting_structure": "a calculated one from the Materials Project"}, "values": {"gap_slope_with_pressure_meV_per_GPa": 2.8, "gap_slope_with_log_volume_eV": -0.38, "least_direct_gap_slope_with_log_volume_eV": null, "log_moment_slope_with_log_volume": 0.06, "hydrostatic_bulk_modulus_GPa": 136}, "ground_state": {"method": "r²SCAN+U", "program": "dft", "energy_above_hull_meV_per_atom": 67, "band_gap_eV": 3.19, "magnetic_order": "antiferromagnetic"}, "notes_on_the_results": {"notes": ["With 2% less and more volume (steps of 0.02 in ln V), and the shape and atoms relaxed, in the same magnetic order, the pressure changes by +2.84 and −2.61 GPa, which is a bulk modulus of 136 GPa. Each 1% of volume changes a by 0.52%, b by 0.25% and c by 0.22%, and the angles too.", "The r²SCAN+U gap changes by +4 meV when squeezed and by −11 meV when stretched, so dE/d ln V is −0.38 eV and dE/dP is 2.8 meV per GPa. The two sides differ, so that slope is rough.", "The least direct gap changes by −1 meV when squeezed and by −8 meV when stretched. Those make no single slope. The squeezed side alone gives a dE/d ln V of 0.03 eV and the stretched side −0.41, and neither counts as a result.", "The integral of the spin density's size, which is 0.70 μB per atom, changes by −0.12% when squeezed and by +0.12% when stretched, so d ln m/d ln V is 0.06.", "A slope of under 1 eV in the volume is within the method's error, so even its sign is unsure."]}, "run_times": {"this_property": ["r²SCAN+U relaxation in a fixed cell, 7 runs (56 atoms, 72 k-points, spin-polarised): from 72 s (2 steps) to 10 min (5 steps) on 16 vCPUs, summing to 34 min.", "r²SCAN+U single point with band energies, 3 runs (56 atoms, 72 k-points, spin-polarised): from 2.9 min to 4.7 min (both of those: bands at 73 k-points) on 16 vCPUs (Intel Xeon), summing to 11 min.", "Together these used 12 vCPU-hours."]}}